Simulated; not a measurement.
{"formula": "BaRhGe", "space_group": "P2_1/c", "property": "optical response and colour of a metal", "method": {"name": "r²SCAN", "program": "dft", "known_error": "In our tests on 21 metals, its reflectance near 633 nm missed the measured one by 4 percentage points in the median, but by 19 to 28 in copper, TiN and AuAl₂, and in an earlier test by 38 in VN."}, "notes": ["The spectrum is that of independent particles, without local fields or spin–orbit coupling. The free electrons' damping isn't calculated, but taken as 0.1 eV. The transitions between bands are smeared by 0.1 eV, and their lifetimes, which would smooth peaks and dips, are left out.", "A reflectance is a flat surface's at normal incidence, and the colour is that of its mirror reflection in daylight. They and ε are means over polarisations. The film is free-standing and has that mean ε, and the sunlight is AM1.5G. The sphere is far smaller than the wavelength, and a value for a range is a mean over photon energy.", "The lowest plasmon is taken as the first energy at which ε₁ rises through zero with an ε₂ under 2, or under 5 if that zero is sharp. The strongest peak of energy loss can lie far higher. Over 8 eV ε₁ often grazes zero, so the plasmon can be many eV wide, and another zero could have counted. Its energy hasn't been tested against measurement."], "structure": {"cell": {"a": 6.841, "b": 7.081, "c": 8.023, "beta": 123.56}, "sites": [["Ba", "4e", 0.1922, 0.1209, 0.3891], ["Rh", "4e", 0.3896, 0.6115, 0.3223], ["Ge", "4e", 0.3469, 0.6504, 0.5994]], "relaxed_in": "r²SCAN", "starting_structure": "a guess, made by putting other elements into another crystal's structure, and relaxing or resizing it with learned potentials"}, "values": {"unscreened_plasma_energy_of_free_electrons_eV": 1.72, "least_unscreened_plasma_energy_over_polarisations_eV": 1.11, "polarisation_of_plasmon_and_onset": "in the direction in which the crystal conducts best", "lowest_plasmon_eV": 10.66, "interband_onset_eV": null, "reflectance_percent": {"450 nm": 43, "550 nm": 41, "633 nm": 44, "650 nm": 45}, "permittivity_at_633_nm": {"ε1": 1.7, "ε2": 11}, "interband_ε2": {"0.5 eV": 33, "0.75 eV": 27, "1 eV": 23, "1.25 eV": 18, "1.5 eV": 15, "2 eV": 11, "3 eV": 10, "5 eV": 5.2}, "colour_CIELAB": {"L*": 71, "a*": 3, "b*": -1, "C*": 3}, "sunlight_absorbed_by_an_opaque_piece_percent": 54, "daylight_through_a_10_nm_film_percent": 40, "width_of_hyperbolic_range_eV": 0.0, "absorption_of_a_small_sphere_in_water_um2_per_um3": {"400 to 700 nm": 19, "700 to 1350 nm": 5.9}, "mean_interband_ε2_from_800_to_2500_nm": 23}, "ground_state": {"method": "r²SCAN", "program": "dft", "energy_above_hull_meV_per_atom": 20, "magnetic_order": "none"}, "notes_on_the_results": {"notes": ["The free electrons' plasma energy is 1.72 eV (2.2 along b, 1.7 at 7° from c and 1.1 nearly perpendicular to the bc plane). The plasmon is given for light polarised in the direction in which the crystal conducts best. That polarisation's ε₁ first rises through zero at 1.23 eV, but with an ε₂ of 16 that is too damped to count as a plasmon. The lowest zero that is sharp, or has little loss, is the plasmon at 10.66 eV.", "For light polarised in the direction in which the crystal conducts best, the ε₂ of the transitions between bands is already over 1 at 0.3 eV, the lowest energy that is looked at, so no onset is given. A clear window, in which it stays under 1 just above the plasmon, is looked for only where the plasmon lies under 5 eV.", "At 633 nm, by axis, ε is −4.8 + 15i at 3° from c, 0.50 + 11i along b and 9.3 + 8.2i nearly perpendicular to the bc plane. Depending on the polarisation, the reflectance runs from 34 to 56%, a contrast of 22 points.", "The absorption of a small sphere of it in water has no strong, clear peak between 0.5 and 5 eV, but rises to 72 μm² per μm³ by 5 eV. The sphere's plasmon needs ε₁ near −3.5 and a small ε₂.", "From 0.3 eV, the lowest energy that is looked at, to 3.56 eV, ε₁ is negative for one polarisation and positive for another, and that is the widest of several such stretches. But to count as hyperbolic it has to be larger in size than ε₂ in both, and no such range is 0.05 eV wide. Within that stretch it comes nearest at 0.56 eV, where ε is −15 + 41i along b and 10 + 8.1i nearly perpendicular to the bc plane.", "The remaining notes are on the crystal's structure and ground state.", "The crystal lies 20 meV per atom above another structure of this formula, one from OQMD in space group P4/nmm."]}, "run_times": {"this_property": ["r²SCAN single point with independent-particle optics (12 atoms, 180 k-points, 212 bands, k·p interpolation between the k-points): 51 s on 16 vCPUs (AMD EPYC)."]}}